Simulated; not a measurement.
{"formula": "Ba2Sr3Mg3", "space_group": "Immm", "property": "magnetic moments under pressure", "method": {"name": "r²SCAN, from cells of slightly less and more volume with the shape and atoms relaxed, at 0 K", "program": "dft", "known_error": "In our tests of r²SCAN on three strongly magnetic metals, the net moment's fall with pressure was within 12% of the measured one in two of them, but three times too small in YFe₂, and in 29 crystals whose d ln m/d ln V was 1 or more, another meta-GGA found no magnetic order in half, and typically differed by a factor of two in the rest."}, "caution": "The crystal's structure or ground state is in some doubt; see the notes after the results.", "structure": {"cell": {"a": 4.435, "b": 6.128, "c": 25.483}, "sites": [["Ba", "4i", 0, 0, 0.2282], ["Sr", "2a", 0, 0, 0], ["Sr", "4j", 0.5, 0, 0.3856], ["Mg", "2c", 0.5, 0.5, 0], ["Mg", "4j", 0.5, 0, 0.1114]], "relaxed_in": "r²SCAN", "starting_structure": "a calculated one from the Alexandria database"}, "values": {"log_moment_slope_with_log_volume": 0.34, "hydrostatic_bulk_modulus_GPa": 14.4}, "ground_state": {"method": "r²SCAN", "program": "dft", "energy_above_hull_meV_per_atom": 70, "magnetic_order": "ferrimagnetic"}, "notes_on_the_results": {"notes": ["With 2% less and more volume (steps of 0.02 in ln V), and the shape and atoms relaxed, in the same magnetic order, the pressure changes by +0.30 and −0.28 GPa, which is a bulk modulus of 14.4 GPa. Each 1% of volume changes a by 0.30%, b by 0.36% and c by 0.34%.", "The integral of the spin density's size, which is 0.31 μB per atom, changes by −0.76% when squeezed and by +0.60% when stretched, so d ln m/d ln V is 0.34. The net moment changes by +0.011 and −0.013 μB per formula unit.", "The remaining notes are on the crystal's structure and ground state.", "DFT often gives a metal weak moments that the real one lacks, so this one's may not be real."]}, "run_times": {"this_property": ["r²SCAN relaxation in a fixed cell, 8 runs (8 atoms, 336 k-points, spin-polarised): from 23 s (1 step) to 1.9 min (3 steps) on 16 vCPUs, summing to 7.0 min."]}}